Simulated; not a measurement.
{"property": "adsorption energy", "adsorbate": "SiHMe3", "adsorbate_name": "trimethylsilane", "adsorbate_formula": "C3H10Si", "surface": "bare RuAl(110)", "series": ["Adsorption of trimethylsilyl compounds, Me3SiX, on bare RuAl(110), changing the group X", "Adsorption of the methylsilanes on bare RuAl(110), changing the number of methyl groups", "Adsorption of SiHMe3 on bare silicides and aluminides, changing the compound"], "definition": "The energy of the slab with one adsorbate, less those of the relaxed clean slab and the free adsorbate, so that a negative one means binding. It has no zero-point, thermal or spin–orbit term.", "method": "Plane-wave PAW DFT, with a dipole correction and Gaussian smearing of 0.2 eV, extrapolated to none. r²SCAN+rVV10 relaxed the slabs at a cutoff of 570 eV with a shifted 2×2 mesh, and their energies are single points with a Γ-centred 3×3 mesh. rev-vdW-DF2 and vdW-DF2 each relaxed the lowest structure and its references again, with no search of its own (so a looser form may be lower in it) and with the slab scaled to its own lattice, at 510 eV (570 for vdW-DF2). The free adsorbate is in a box, at Γ with 0.01 eV of smearing, relaxed from a conformer that the learned potential OrbMol chose. The DFT code's cutoffs are the middle of a smooth edge, and its single points have its search for lower electronic states. The slab's runs have no spin, though r²SCAN+rVV10 would lower the clean one's free energy at this smearing by 0.04 eV by making it magnetic, which is probably an artefact.", "slab": "The slab was cut from the bulk crystal, with 4 atomic layers. The lowest 2 are held at the bulk's places. Its cell has 32 Ru and 32 Al, and one adsorbate on one side, which is 1.00 per nm².", "search": "The learned potential PET-MAD with D3 and another learned potential proposed poses from 240 starts and 48 further moves. DFT took a few steps in 10 trials, and went on to relax 4. The search was for the whole molecule, and didn't look for its reactions, whose products may lie much lower. Starts were put in contact, so a barrier may lie between the gas and a structure here.", "known_errors": "Against 16 measured energies of NH₃ and small organic molecules on Cu, Ag, Au and Pt, r²SCAN+rVV10 failed our check. It missed them by 0.22 eV on average (31% of their mean), always binding too strongly, and changes between like cases by 0.22 eV (42%). The other methods' errors in the energies were 11% in rev-vdW-DF2, 34% in vdW-DF2 and 55% in RPBE (4 cases). None of those adsorbates had Si. Against the RPA on its own structures, on Cu, Ru, Mo and TiN, r²SCAN+rVV10 bound molecules more strongly by 0.42 eV on average (44%, in 38 cases), and atoms and radicals by 0.45 eV (12%, in 17). rev-vdW-DF2 did so by 21% and 13%. In 70 random cases, two searches that were at least as thorough as this one differed by over 0.05 eV in five (by up to 1.2 eV, or about 50%), and in a sixth only one of them found a minimum with the molecule whole. So a lower structure is missed in a few per cent or more. In 25 cases, 1.3 to 2 times the area moved the energy by 0.02 eV on average (1%), and 0.19 at most. On ten metallic faces two more held layers moved CO's and O's energies by 0.06 eV on average (2%), and by 0.13 at most.", "adsorption_energy_eV": {"r²SCAN+rVV10": -0.67, "rev-vdW-DF2": -0.57, "vdW-DF2": -0.43}, "agreement": "The 3 functionals agree on the sign. They span 0.24 eV, or 36% of r²SCAN+rVV10's value.", "lower_product_from_another_start": {"about": "So in r²SCAN+rVV10 the whole adsorbate is at best metastable. The barrier to this wasn't calculated and may be high, and other products may lie lower.", "binding": "It is split into C2H6Si (bonded to the surface's Ru), H (bonded to the surface's Ru) and CH3 (bonded to the surface's Ru). Within the adsorbate 1 Si–H and 1 Si–C bonds opened.", "energy_from_the_same_zero_eV": {"r²SCAN+rVV10": -2.5, "rev-vdW-DF2": -2.22, "vdW-DF2": null}, "why_null": {"vdW-DF2": "It didn't keep this form in that functional. It is split into C2H7Si (bonded to the surface's Ru) and CH3 (bonded to the surface's Ru). Within the adsorbate 1 Si–C bond opened."}}, "log10_of_the_desorption_rate_per_s": {"about": "Only an estimate, which takes the binding energy for the barrier. Its prefactor of 1e16 per second is assumed, and could be off by two or three powers of ten. Each 0.1 eV of error in the energy is about another, and r²SCAN+rVV10 mostly binds too strongly, so the true rate is probably higher, and may lie outside the range. A reaction may come first.", "150 °C": {"r²SCAN+rVV10": 8, "range_over_the_functionals": [8, 11]}, "300 °C": {"r²SCAN+rVV10": 10, "range_over_the_functionals": [10, 12]}}, "in_r²SCAN+rVV10": {"geometry": {"about": "A bond here is a distance within 0.4 Å of the sum of two covalent radii, or 0.3 Å with H, and a partial one within about 0.7 Å.", "binding": "Its H is near enough to the surface's Ru for a long or partial bond.", "bonds_to_the_surface": {"adsorbate H (which had bonds to 1 C) to surface Ru": {"ang": [2.08], "bond_index_ICOBI": [0.05]}}, "height_of_its_lowest_C_over_the_outermost_Al_and_Ru_ang": 3.05, "its_most_changed_bonds_free_and_adsorbed_ang": {"C–H": [[1.093, 1.12], [1.093, 1.12], [1.093, 1.095], [1.092, 1.09]]}, "largest_move_in_the_slab_but_for_H_ang": {"Ru": 0.06}, "shortest_distance_to_its_periodic_images_ang": 6.04}, "parts_of_the_energy_eV": {"straining_the_slab": 0.02, "straining_the_adsorbate": 0.06, "between_its_periodic_images_without_the_slab": 0.0, "joining_the_two_in_those_shapes": -0.75}, "rVV10's_term_within_the_whole_eV": -0.38, "bader_charges_e": {"net_on_the_adsorbate's_atoms": -0.01, "at_its_closest_bonds_before_and_after": {"adsorbate H (which had bonds to 1 C)": [0.0, -0.05], "surface Ru": [-1.84, -1.78]}}, "dipole_of_the_free_adsorbate_debye": 0.62, "work_function_clean_and_covered_eV": [4.82, 4.34], "d_band_centre_of_the_clean_site_from_the_fermi_level_eV": {"Ru": -0.92}, "other_relaxed_structures": [{"binding": "Its H is near enough to the surface's Ru for a long or partial bond.", "closest_bonds": ["adsorbate H (which had bonds to 1 C) to surface Ru, 2.13 Å"], "energy_from_the_same_zero_eV": -0.63}], "structure": {"about": "In Å, from the slab's nearest atom, with z along the outward normal.", "cell_ang": [[11.907, 0.0, 0.0], [-5.954, 8.42, 0.0], [0.0, 0.0, 27.0]], "adsorbate": ["Si -1.51 -0.52 3.93", "H -1.51 0.10 5.29", "C -1.52 -2.38 4.06", "H -0.64 -2.75 4.59", "H -1.52 -2.84 3.07", "H -2.40 -2.74 4.60", "C 0.00 0.06 3.00", "H 0.95 -0.21 3.47", "H -0.01 1.13 2.82", "H 0.00 -0.49 2.02", "C -3.03 0.07 3.00", "H -3.01 1.14 2.82", "H -3.03 -0.49 2.02", "H -3.98 -0.19 3.47"], "nearest_atoms_of_the_slab": ["Ru 0.00 0.00 0.00", "Ru -3.02 0.00 0.00", "Al 1.47 -2.11 -0.07", "Al -4.50 -2.11 -0.07", "Al -1.51 -2.10 -0.09", "Al 1.47 2.11 -0.07", "Al -4.50 2.11 -0.06", "Al -1.51 2.10 -0.08", "Ru -5.99 0.00 -0.06", "Ru 2.97 0.00 -0.06", "Ru -3.00 -4.21 -0.06", "Ru -0.03 -4.21 -0.06"]}}, "as_the_other_functionals_relaxed_it": {"rev-vdW-DF2": {"lattice_longer_by_percent": 0.5, "distance_from_its_H_to_Ru_ang": 2.13}, "vdW-DF2": {"lattice_longer_by_percent": 2.7, "binding": "No atom of it is within bonding distance of the surface, and it has no ordinary hydrogen bond.", "distance_from_its_H_to_Ru_ang": 2.5}}, "orbital_levels_from_the_vacuum_eV": {"about": "An empty level within 1.2 eV of the vacuum is left out.", "r²SCAN+rVV10": {"free_adsorbate": {"highest_filled": -7.49}}}, "runs_below": "They are those on the slab with its adsorbate, and any that ran out of memory. The references' had like inputs, and are left out with their warnings. The first steps were stopped after six on purpose, which the DFT code can call a failure.", "run_times": ["relaxations with a learned potential, and not DFT (78 atoms): 32 s on one shared H100.", "search for poses with the learned potential PET-MAD-S 1.6.0 and D3 (78 atoms): 856 s on 16 vCPUs (AMD EPYC).", "r²SCAN+rVV10 first steps from several poses in the DFT code, 3 runs (78 atoms): 480 to 816 s each on 8 vCPUs (Intel Xeon).", "r²SCAN+rVV10 relaxation, 4 runs (78 atoms): 56 to 535 s each on 8 vCPUs (AMD EPYC, Intel Xeon).", "r²SCAN+rVV10 single point, 4 runs (78 atoms): 215 to 766 s each on 8 vCPUs (AMD EPYC, Intel Xeon).", "rev-vdW-DF2 relaxation, 2 runs (78 atoms): 94 to 309 s each on 8 vCPUs (AMD EPYC, Intel Xeon).", "rev-vdW-DF2 single point, 2 runs (78 atoms): 64 to 108 s each on 8 vCPUs (AMD EPYC, Intel Xeon).", "vdW-DF2 relaxation, 2 runs (78 atoms): 131 to 265 s each on 8 vCPUs (AMD EPYC).", "vdW-DF2 single point, 2 runs (78 atoms): 80 to 245 s each on 8 vCPUs (AMD EPYC, Intel Xeon)."]}